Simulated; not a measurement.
{"formula": "HfGa12", "space_group": "Im-3", "property": "relaxed structure and formation energy", "method": {"name": "r²SCAN", "program": "dft", "known_error": "On alloys and other crystals with few anions or none in our tests, it missed measured formation enthalpies by 0.05 eV per atom and volumes by 1.5% on average. Its competing phases and elements may have used any of our builds. Put on one zero, their energies agreed within 0.13 meV per atom in nine of ten, but about one magnetic run in fifty ended in another state."}, "notes": ["A learned potential took the relaxation's first steps, and DFT finished it. No distortion of lower symmetry was looked for, except any that an order of spins or orbitals brings, so the crystal may be unstable against one.", "The values with spin–orbit coupling rest on a further run, with no atom moved. All the others leave it out.", "The hull is built from a list of measured and predicted phases of these elements, in the same method. Most of those were relaxed by a learned potential and then loosely by DFT, which in a few left the potential's cell as it was.", "In our tests the cohesive energies of 22 transition metals missed by 0.4 eV per atom on average, and a compound carries its elements' errors in proportion.", "The states at the Fermi level are averaged over about 0.1 eV.", "The formation energy is relative to hcp Hf and α-Ga.", "Our list of phases has no other structure of this formula, so none was compared."], "values": {"formation_energy_eV_per_atom": -0.026, "energy_above_hull_meV_per_atom": 101, "cohesive_energy_eV_per_atom": 3.14, "band_gap_eV": 0.0, "states_at_fermi_level_per_eV_per_atom": 0.5, "unenhanced_sommerfeld_coefficient_mJ_per_K2_per_mol_of_atoms": 1.18, "density_g_per_cm3": 7.31, "volume_Å3_per_atom": 17.74, "magnetic_order": "none", "formation_energy_with_spin_orbit_eV_per_atom": -0.026, "band_gap_with_spin_orbit_eV": 0.0, "states_at_fermi_level_with_spin_orbit_per_eV_per_atom": 0.5, "dimensions_of_bonding": 3, "is_polar": false, "nearest_neighbours_Å": {"Ga–Ga": 2.78, "Hf–Ga": 2.85}, "neighbours": {"Hf": "12 Ga at 2.85 Å [icosahedron]", "Ga": "10 Ga at 2.78 to 3.01 Å and 1 Hf at 2.85 Å"}, "lowest_mixture_of_other_formulas": [{"formula": "Ga", "share_of_atoms": 0.692}, {"formula": "HfGa3", "space_group": "I4/mmm", "share_of_atoms": 0.308, "formation_energy_eV_per_atom": -0.412, "structure_is_from": "the Materials Project"}], "energy_above_that_mixture_meV_per_atom": 101}, "structure": {"cell": {"a": 7.726}, "sites": [["Hf", "2a", 0, 0, 0], ["Ga", "24g", 0, 0.1915, 0.3155]], "relaxed_in": "r²SCAN", "before_relaxation": {"source": "a calculated one from the Open Quantum Materials Database", "space_group": "Im-3", "cell": {"a": 7.803}, "sites": [["Hf", "2a", 0, 0, 0], ["Ga", "24g", 0, 0.1898, 0.3162]]}}, "notes_on_the_results": {"notes": ["The relaxed crystal is itself among the listed phases, one from OQMD.", "No lower state came from starting with parallel or opposed spins."]}, "run_times": {"relaxation_and_ground_state": ["The learned potential PET-MAD, first guess at the structure, which DFT may not use (13 atoms): 15 s on 4 vCPUs (Intel Xeon).", "r²SCAN single point, 5 runs (13 atoms): from 7 s (4×4×4 k-mesh, spin-polarised) to 12 s (6×6×6 k-mesh, spin-polarised, light settings) on 4 vCPUs, summing to 46 s.", "r²SCAN single point, 2 runs (26 atoms, 108 k-points, spin-polarised, light settings): 11 to 32 s each on 16 vCPUs (Intel Xeon).", "r²SCAN relaxation (13 atoms, 6×6×6 k-mesh, 6 steps): 14 s on 16 vCPUs (Intel Xeon).", "r²SCAN single point with band energies (13 atoms, 6×6×6 k-mesh, bands at 57 k-points): 9 s on 16 vCPUs (Intel Xeon).", "r²SCAN single point with density of states (13 atoms, 5×5×5 k-mesh, 10×10×10 k-mesh for the density of states): 6 s on 16 vCPUs (Intel Xeon).", "r²SCAN+SOC single point with density of states (13 atoms, 5×5×5 k-mesh, 10×10×10 k-mesh for the density of states): 18 s on 16 vCPUs (Intel Xeon).", "Together these used 28 vCPU-minutes."]}}